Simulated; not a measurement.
{"step": "Co(CH2CHCH2)(CO)3* → Co(CH2CHCH2)(CO)2* + CO*", "covered_by": "CH2CHCH2*, 4 in the cell, or 2.6 a nm²", "face": "CoSi(100)", "about": "Part of a network of reactions for the thermal atomic layer deposition of CoSi on itself. The slab was cut from the crystal at rev-vdW-DF2's lattice (a = 4.419 Å), and is 7.5 Å thick, with its lowest 50% of atoms held and Co and Si outermost. In rev-vdW-DF2 it had the lowest surface energy, by only 1 to 3%, of 29 endings of 6 low-index faces that aren't polar, each in its smallest cell, at chemical potentials midway between those of the film's equilibria with its two neighbouring solids. In rev-vdW-DF2's tests of this slab with Cl, CO and an adatom, a finer k-mesh than the energies' moved an energy of adsorption by up to 0.008 eV (0.5%), a wider cell (where the site was the same) by 0.005 eV (0.3%), and more held layers by 0.01 eV (0.7%), where the percentages are of those energies' mean size. The clean slab has no moment in rev-vdW-DF2, but r²SCAN+rVV10 has a magnetic state that is 20 meV an atom lower, which isn't used.", "method": "Plane-wave PAW DFT in our DFT code. rev-vdW-DF2 made the structures and vibrations, from starts that learned potentials proposed, and r²SCAN+rVV10, optB88-vdW and RPBE are single points on those structures. optB88-vdW is close kin to rev-vdW-DF2, so their agreement shows little. RPBE has no dispersion, so it binds large fragments too weakly, to the slab and to each other. A star marks what is adsorbed. Energies are electronic, with no zero-point energy unless they say so. PET-MAD ran with D3 dispersion. The slab is Co64Si64, with its lowest 64 atoms held, in a cell of 1.56 nm² by 25 Å, with a dipole correction. Its k-mesh is 2×2 shifted for structures and 2×2 shifted for energies, which are extrapolated from a Gaussian smearing of 0.2 eV. Each energy had a search for lower electronic states. rev-vdW-DF2's also tested for a magnet, and the other methods have spin only where it found one. In a bond or a structure the slab's atoms are marked (s) and the layer's (l), and z is from the slab's highest atom under the layer alone. Atoms count as bonded within 1.22 times the sum of their covalent radii plus 0.1 Å, and hollows of different stacking aren't told apart. Wavenumbers are with the slab held still, so by the reduced mass the stretch of a bond to one of its atoms is too low, by up to about half where that atom is much the lighter. The layer is held still too, so the stretch of a heavy atom's bond to one of its light atoms can be several times too low. The layer's copies are spectators, and whatever the equation names is added to them. Every structure has that same count, which stay whole on the slab but are arranged anew, and its energy is taken against the layer alone, as its own search arranged it, which needn't be the lowest way. What is added can squeeze the spectators into the rest of a small cell, which can cost more than on a wide face at this coverage. Only a metal atom that is added, bare or in a complex, may bond to spectators, and not if one of its ligands is their like. Any other bond to one counts as another species, and so as another step. Whether such a layer would form, or last at a process's temperature, isn't tested here. Each reactant and product is at its lowest found, in a cell of its own with the whole layer. But Co(CH2CHCH2)(CO)3* was sought by landing the free molecule, so a lower form may lie behind a barrier. A path may pass through such a form, and the values still count from the given one.", "the_layer_alone_in_rev-vdW-DF2": {"copies_by_their_bonds": {"C to 1 Co (×2); C to 1 Si": 4}}, "search": "The learned potential PET-MAD began 18 scans and 40 guesses with the bonds half made, tried tops in 80 further arrangements of the spectators, and refined the lowest. DFT tried 2 of its lowest paths, and a lower one may exist. Moves between sites, of the spectators too, are taken to be faster than the step.", "known_errors": ["Against 15 barriers of small molecules on Ru, Rh, Ir and NiAl, derived from measurements (three are those of functionals that match molecular beams, one of them RPBE), the mean absolute error was 0.41 eV (46% of the mean size) in rev-vdW-DF2, 0.50 (55%) in r²SCAN+rVV10, 0.35 (39%) in optB88-vdW and 0.16 (18%) in RPBE. On average rev-vdW-DF2 put the 7 from the gas 0.56 eV (77%) too low, the 5 splittings on the surface 0.29 eV (31%) too low and the 3 recombinations 0.28 eV (22%) too high. In rev-vdW-DF2, 29 differences between them of over 0.2 eV (0.87 on average) were 58% off, and 86% had the right sign. So rev-vdW-DF2 missed our pass mark (0.2 eV and 25%, with differences under 50% off and 85% right in sign). RPBE met it. Trends between faces are barely tested. No measured case had a halogen, a precursor or a large ligand, or was on Mo or a silicide.", "In all 26 whole reactions that were checked against tabulated enthalpies (of metal halides, carbonyls and RuO₄), all four methods put the way from the gaseous precursor to the film too far uphill, by a mean 1.6 to 1.9 eV a molecule (47% to 57% of the mean size). Their spread doesn't show this error, and how it's shared among the steps is unknown.", "That check is of clean faces. Among spectators only two values were checked, water's binding among O on Ru and CO's barrier to burning among O on Rh (with 0.44 of a layer, against the measured 0.5), and the mean absolute error was 0.18 eV (20% of the mean size) in rev-vdW-DF2, 0.33 (37%) in r²SCAN+rVV10, 0.18 (21%) in optB88-vdW and 0.27 (30%) in RPBE. These are too few for a pass.", "A lower arrangement may exist. A fragment that is no step's reactant has seldom had such a start.", "Of 161 random states and tops on covered faces, a search twice as long from another seed found one lower by over 0.1 eV for 29 (18%), by 1.12 eV at most, and only a higher one for 25. It found one for 1 of the 2 that had none.", "In 14 random cases with no spin in the narrower cells, VASP's r²SCAN+rVV10 gave the saddles' heights over their two ends within 0.008 eV of this program's on average (1.0% of their mean size), and 0.04 eV at worst."], "outcome": "The top is a saddle that was converged on DFT's forces, with a negative curvature along its mode. DFT relaxations from its two sides gave the structures before and after it. Those could stop at 0.05 eV/Å, so either may be a shelf and no true minimum.", "top_above_the_reactants_eV": {"covered": {"rev-vdW-DF2": 0.9, "r²SCAN+rVV10": 1.04, "optB88-vdW": 0.87, "RPBE": 0.6, "range": "0.44 eV, 52% of their mean size (0.17 eV without RPBE)"}, "clean": {"rev-vdW-DF2": 0.36, "r²SCAN+rVV10": 0.41, "optB88-vdW": 0.27, "RPBE": 0.05}}, "top_above_the_free_molecule_eV": {"covered": {"rev-vdW-DF2": -0.65, "r²SCAN+rVV10": -0.89, "optB88-vdW": -0.66, "RPBE": 1.88, "range": "2.77 eV, 272% of their mean size (0.24 eV without RPBE)", "signs": "differ, but only by RPBE's"}, "clean": {"rev-vdW-DF2": -1.65, "r²SCAN+rVV10": -1.93, "optB88-vdW": -1.68, "RPBE": -0.12}}, "rise_of_the_top_from_the_clean_face_eV": {"rev-vdW-DF2": 1.0, "r²SCAN+rVV10": 1.04, "optB88-vdW": 1.01, "RPBE": 2.0, "range": "1.00 eV, 79% of their mean size (0.04 eV without RPBE)", "signs": "agree"}, "rates": {"about": "By transition-state theory, at kT/h over the highest in free energy of the top and the two sides, with no tunnelling, diffusion or count of equivalent paths. Where two fragments meet, a constant is per site, and is to be multiplied by both coverages. The adsorbate's atoms vibrate harmonically on a rigid slab, with imaginary modes and those under 50 cm⁻¹ raised to that, which understates the entropy of what is loosely bound. They leave out the layer's own vibrations and the entropy of its arrangements. The products apart have no energy here, so no rise to them is counted.", "°C": [200, 300, 400], "forward": {"rev-vdW-DF2_zero_point_change_to_the_top_eV": -0.05, "rev-vdW-DF2_prefactor_over_the_top_at_300_°C_per_s": "2.8e+13", "log10_rate_constant_per_s": {"rev-vdW-DF2": [4.2, 5.9, 7.1], "r²SCAN+rVV10": [2.8, 4.7, 6.1], "optB88-vdW": [4.6, 6.2, 7.3], "RPBE": [7.4, 8.5, 9.3], "range": [4.6, 3.8, 3.2], "range_without_RPBE": [1.8, 1.5, 1.2]}}, "from_the_gas": {"about": "Of an ideal gas that is trapped at every collision, and then either leaves or takes this step, on 15 sites a nm². It assumes a free way to where the path begins, which may be a ready hole in the layer, so the real chance may be orders of magnitude lower.", "collisions_per_site_and_s_at_10_Pa": [6000.0, 5400.0, 5000.0], "log10_chance_per_collision_if_the_way_in_is_free": {"rev-vdW-DF2": [-0.5, -1.4, -2.2], "r²SCAN+rVV10": [0.0, -0.1, -0.5], "optB88-vdW": [-0.4, -1.3, -2.0], "RPBE": [-27.2, -23.6, -21.1], "range": [27.2, 23.5, 20.6], "range_without_RPBE": [0.5, 1.3, 1.7]}}}, "in_rev-vdW-DF2": {"apart": {"Co(CH2CHCH2)(CO)3*": "Co to 1 Co and 1 Si; C to 1 Co (×2); C to 1 Co and 1 Si; O to 1 Si"}, "along_the_path": {"before": {"eV_against_the_top_on_the_structures_mesh": -0.32, "parting_Co1–C10_Å": 2.03, "bonded": "Co to 1 Co and 1 Si; C to 2 Co and 1 Si; O to 1 Co; C to 1 Co"}, "top": {"eV_against_the_top_on_the_structures_mesh": 0.0, "parting_Co1–C10_Å": 2.84, "bonded": "Co to 1 Co and 1 Si; C to 2 Co and 1 Si; C to 1 Co"}, "after": {"eV_against_the_top_on_the_structures_mesh": -0.16, "parting_Co1–C10_Å": 3.34, "bonded": "Co to 1 Co and 1 Si; C to 2 Co; C to 1 Co"}}, "at_the_top": {"bonds_to_the_slab_Å": {"Co1–Si(s)": [2.38], "Co1–Co(s)": [2.55], "C10–Co(s)": [1.89, 1.92], "C10–Si(s)": [2.08], "C14–Co(s)": [1.85]}, "own_bonds_Å": {"Co1–C2": 2.06, "Co1–C5": 2.05, "C2–C5": 1.42, "Co1–C7": 2.21, "C5–C7": 1.39, "C10–O11": 1.23, "Co1–C12": 1.72, "C12–O13": 1.18, "Co1–C14": 1.96, "C14–O15": 1.19}, "bader_charge_e": -1.27, "bader_charges_e": {"Co1": 0.47, "C2": -0.14, "C5": -0.07, "C7": -0.14, "C10": 0.21, "O11": -1.09, "C12": 0.83, "O13": -1.17, "C14": 0.69, "O15": -1.13}, "work_function_eV": {"the_layer_alone": 4.15, "with_it": 4.27}, "wavenumbers_cm-1": "197i 62 83 88 117 122 137 140 161 184 209 232 255 264 347 356 394 406 418 426 455 464 486 497 551 731 770 899 929 934 958 1023 1192 1247 1379 1448 1501 1519 1758 1830 3014 3059 3063 3117 3164", "to_the_nearest_spectators_Å": ["O11–H(l) 2.24", "C7–H(l) 2.46", "C2–H(l) 2.51"], "structure_Å": "Co1 0.00 0.00 2.13; C2 -1.42 0.53 3.52; H3 -2.22 -0.17 3.79; H4 -1.75 1.52 3.19; C5 -0.15 0.40 4.13; H6 0.09 -0.47 4.75; C7 0.85 1.28 3.72; H8 1.88 1.14 4.05; H9 0.56 2.27 3.38; C10 -0.28 2.50 0.80; O11 -0.55 3.16 1.80; C12 -0.73 -1.55 2.03; O13 -1.28 -2.59 2.03; C14 1.89 -0.36 1.78; O15 2.81 -0.60 2.50; Si(s) -0.92 0.68 0.04; Co(s) 1.39 -0.21 0.00; Co(s) 0.69 2.42 -0.82; Co(s) -1.77 3.11 -0.24; H(l) 0.56 5.07 2.17; H(l) 2.16 2.56 2.08; H(l) -3.38 0.32 1.96"}}, "notes": ["On the clean face, the Co–C distance is already 2.38 Å in the minimum before the saddle, which is past what counts as a bond.", "In RPBE the reactant lies above the free molecule at this structure, so barriers and rates from that state mean little there."], "doubts": ["The barrier to getting through the layer from the gas has no estimate here, and may be what limits this step.", "Some of these results are doubtful; see the notes after them."], "notes_on_the_results": {"doubts": ["Co(CH2CHCH2)(CO)3* on the clean face has a moment, but r²SCAN+rVV10 would make the whole slab a magnet. So that method ran without spin, and its energy includes rev-vdW-DF2's change with spin, of -0.00 eV.", "In rev-vdW-DF2 2 of 6 starts of Co(CH2CHCH2)(CO)3* on the clean face didn't stay as they were. The lowest of those became Co(CH2CHCH2)(CO)2* + CO*, 0.00 eV below the given state, which may be short-lived."]}, "run_times": ["a search for a fragment's layers with the learned potential PET-MAD (208 atoms): 5,453 s on 16 vCPUs (AMD EPYC).", "anneals by molecular dynamics, and relaxations with a learned potential, and not DFT (160 atoms): 118 s on one shared H100.", "relaxations with a learned potential, and not DFT (160 atoms): 1 s on one shared H100.", "rev-vdW-DF2 relaxation of a slab in our DFT code, 4 runs (160 atoms): 138 to 327 s each on 16 vCPUs (AMD EPYC, Intel Xeon).", "rev-vdW-DF2 single point on a slab in our DFT code, with a search for lower electronic states, 3 runs (160 to 175 atoms): 90 to 2,623 s each on 16 vCPUs (AMD EPYC, Intel Xeon).", "a search for a fragment's poses with the learned potential PET-MAD (143 atoms): 3,067 s on 16 vCPUs (AMD EPYC).", "a search for a step's saddles with the learned potential PET-MAD, 2 runs (143 to 175 atoms): 4,440 to 5,257 s each on 16 vCPUs (AMD EPYC).", "a search for a fragment's poses among spectators with the learned potential PET-MAD (175 atoms): 1,804 s on 16 vCPUs (Intel Xeon).", "rev-vdW-DF2 search for a saddle and its ends in our DFT code, with the learned potential PET-MAD choosing the steps (175 atoms): 1,128 s on 16 vCPUs (AMD EPYC).", "r²SCAN+rVV10 single point on a slab in our DFT code, with a search for lower electronic states, 2 runs (160 to 175 atoms): 211 to 783 s each on 16 vCPUs (AMD EPYC, Intel Xeon).", "optB88-vdW single point on a slab in our DFT code, with a search for lower electronic states, 2 runs (160 to 175 atoms): 69 to 173 s each on 16 vCPUs (AMD EPYC, Intel Xeon).", "RPBE single point on a slab in our DFT code, with a search for lower electronic states, 2 runs (160 to 175 atoms): 43 to 46 s each on 16 vCPUs (AMD EPYC).", "rev-vdW-DF2 force constants of an adsorbate by finite differences in our DFT code, 3 runs (175 atoms): 918 to 2,319 s each on 16 vCPUs (AMD EPYC, Intel Xeon)."]}